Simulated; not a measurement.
{"fragment": "SiH2I2", "formula": "SiH2I2", "face": "NiSi₂(111)", "about": "Part of a network of reactions for the thermal atomic layer deposition of NiSi2 on itself. The slab was cut from the crystal at rev-vdW-DF2's lattice (a = 5.437 Å), and is 10.9 Å thick, with its lowest 50% of atoms held and Si outermost. In rev-vdW-DF2 it had the lowest surface energy of 18 endings of 9 low-index faces that aren't polar, each in its smallest cell, at chemical potentials midway between those of the film's equilibria with its two neighbouring solids. In rev-vdW-DF2's tests of this slab with Cl, CO and an adatom, a finer k-mesh than the energies' moved an energy of adsorption by up to 0.02 eV (2.5%), a wider cell (where the site was the same) by 0.009 eV (1.1%), and more held layers by 0.01 eV (1.2%), where the percentages are of those energies' mean size.", "method": "Plane-wave PAW DFT. rev-vdW-DF2 made the structures and vibrations, from starts that learned potentials proposed, and r²SCAN+rVV10, optB88-vdW and RPBE are single points on those structures. optB88-vdW is close kin to rev-vdW-DF2, so their agreement shows little, and RPBE has no dispersion, so it binds large fragments too weakly. A star marks what is adsorbed. Each fragment is alone in its cell on a clean face, where a film that grows is crowded and rough. Energies are electronic, with no zero-point energy unless they say so. The slab is Ni36Si72, with its lowest 54 atoms held, in a cell of 1.15 nm² by 30 Å, with a dipole correction. Its k-mesh is 2×2 shifted for structures and 3×3 shifted for energies, which are extrapolated from a Gaussian smearing of 0.2 eV. Each energy had a search for lower electronic states. rev-vdW-DF2's also tested for a magnet, and the other methods have spin only where it found one. Free molecules and solids were relaxed in rev-vdW-DF2 too, in cells and meshes of their own, and each method has one cutoff for them and the slab. Atoms count as bonded within 1.22 times the sum of their covalent radii plus 0.1 Å, and hollows of different stacking aren't told apart. Wavenumbers are with the slab held still, so by the reduced mass the stretch of a bond to one of its atoms is too low, by up to about half where that atom is much the lighter.", "search": "The learned potential PET-MAD relaxed 112 starts, which were made by bringing the free molecule down onto the face, so a form that lies behind a barrier isn't among them. It then tried 64 changes to the lowest. Another learned potential relaxed 144 more starts. DFT relaxed 5 of the proposed structures.", "known_errors": ["Against 9 binding energies of H, O and small molecules on Ru, Rh and Ir, derived from measurements, the mean absolute error was 0.33 eV (29% of the mean size) in rev-vdW-DF2, 0.49 (43%) in r²SCAN+rVV10, 0.33 (29%) in optB88-vdW and 0.29 (25%) in RPBE. In rev-vdW-DF2, all of them were too strong. RPBE's error is mostly that of NH₃ and two alkanes, which it binds too weakly or not at all. In rev-vdW-DF2, 7 differences between them of over 0.2 eV (0.61 on average) were 25% off, and 100% had the right sign. So rev-vdW-DF2 missed our pass mark (0.2 eV and 25%, with differences under 50% off and 85% right in sign). Trends between faces are barely tested. No measured case had a halogen, a precursor or a large ligand, or was on Mo or a compound.", "A random 75 early fragments were searched again, about three times as hard and from another seed. In rev-vdW-DF2 that found a state over 0.1 eV lower (3% of a mean formation energy) in 6 of them, by at most 0.8 eV. The larger ones among them had had about 50 to 65 starts on PET-MAD, where later ones have 112."], "adsorption_energy_eV": {"reaction": "SiH2I2(g) → SiH2I2*", "rev-vdW-DF2": -0.54, "r²SCAN+rVV10": -0.54, "optB88-vdW": -0.65, "RPBE": 0.25, "range": "0.90 eV, 182% of their mean size (0.11 eV without RPBE)", "signs": "differ, but only by RPBE's"}, "formation_energy_eV": {"reaction": "2 HI(g) + SiH4(g) → SiH2I2* + 2 H2(g)", "rev-vdW-DF2": -1.88, "r²SCAN+rVV10": -1.95, "optB88-vdW": -2.01, "RPBE": -0.97, "range": "1.04 eV, 61% of their mean size (0.13 eV without RPBE)", "signs": "agree"}, "desorption": {"about": "Whole, by detailed balance with an ideal gas, assuming that every collision sticks with no barrier, on 15 sites a nm². It may react sooner. The adsorbate's atoms vibrate harmonically on a rigid slab, with imaginary modes and those under 50 cm⁻¹ raised to that, which understates the entropy of what is loosely bound.", "°C": [200, 300, 400], "rev-vdW-DF2_zero_point_change_on_adsorbing_eV": 0.01, "free_energy_of_adsorption_at_10_Pa_eV": {"rev-vdW-DF2": [0.75, 1.0, 1.26], "r²SCAN+rVV10": [0.75, 1.0, 1.25], "optB88-vdW": [0.64, 0.9, 1.15]}, "log10_rate_constant_per_s": {"rev-vdW-DF2": [11.7, 12.5, 13.0], "r²SCAN+rVV10": [11.6, 12.4, 13.0], "optB88-vdW": [10.5, 11.5, 12.2], "range": [1.2, 1.0, 0.8]}, "unbound_at_this_structure_or_too_weakly_bound_for_a_rate_in": ["RPBE"]}, "in_rev-vdW-DF2": {"bonded": "no bond to the slab", "bonds_to_the_slab_Å": "none, and the nearest contact is 3.25 Å", "own_bonds_Å": {"I1–Si2": 2.46, "Si2–H3": 1.49, "Si2–H4": 1.49, "Si2–I5": 2.46}, "bader_charge_e": 0.01, "bader_charges_e": {"I1": -0.5, "Si2": 2.26, "H3": -0.62, "H4": -0.63, "I5": -0.5}, "work_function_eV": {"clean": 4.74, "with_it": 4.51}, "largest_move_of_a_slab_atom_Å": 0.01, "wavenumbers_cm-1": "10 14 19 28 28 73 83 309 368 469 628 742 877 2145 2188", "poses_and_their_eV_above_it_on_the_structures_mesh": [["no bond to the slab", 0.0], ["no bond to the slab", 0.02]], "structure_Å": "I1 0.00 0.00 3.28; Si2 2.04 -1.34 3.60; H3 2.03 -1.86 4.99; H4 2.04 -2.42 2.58; I5 4.05 0.02 3.28"}, "run_times": ["a search for a fragment's poses with the learned potential PET-MAD (113 atoms): 579 s on 16 vCPUs (AMD EPYC).", "relaxations with a learned potential, and not DFT (113 atoms): 12 s on one shared H100.", "rev-vdW-DF2 relaxation of a slab, 6 runs (108 to 113 atoms): 33 to 307 s each on 16 vCPUs (AMD EPYC, Intel Xeon).", "rev-vdW-DF2 single point on a slab, with a search for lower electronic states, 3 runs (108 to 113 atoms): 26 to 773 s each on 16 vCPUs (AMD EPYC, Intel Xeon).", "r²SCAN+rVV10 single point on a slab, with a search for lower electronic states, 2 runs (108 to 113 atoms): 154 to 209 s each on 16 vCPUs (AMD EPYC).", "optB88-vdW single point on a slab, with a search for lower electronic states, 2 runs (108 to 113 atoms): 47 to 55 s each on 16 vCPUs (AMD EPYC).", "RPBE single point on a slab, with a search for lower electronic states, 2 runs (108 to 113 atoms): 34 to 79 s each on 16 vCPUs (AMD EPYC, Intel Xeon).", "rev-vdW-DF2 force constants of an adsorbate by finite differences in the DFT code (113 atoms): 1,151 s on 16 vCPUs (Intel Xeon)."]}